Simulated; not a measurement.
{"formula": "Nd2ZnMnO6", "space_group": "C2/m", "property": "relaxed structure and formation energy", "method": {"name": "r²SCAN+U (U = 1.7 eV on Mn)", "program": "our DFT code", "known_error": "On oxides and halides with a U in our tests, it missed measured formation enthalpies by 0.03 eV per atom and volumes by 1% on average. Its competing phases and elements may have used any of our builds. Put on one zero, their energies agreed within 0.13 meV per atom in nine of ten, but about one magnetic run in fifty ended in another state."}, "notes": ["A learned potential took the relaxation's first steps, and DFT finished it. No distortion of lower symmetry was looked for, except any that an order of spins or orbitals brings, so the crystal may be unstable against one.", "The hull is built from a list of measured and predicted phases of these elements, in the same method. Most of those were relaxed by a learned potential and then loosely by DFT, which in a few left the potential's cell as it was.", "The energies of the metals with a U, and of O₂, F₂ and Cl₂, each have a shift that is fitted to measured formation enthalpies.", "A label such as O1 counts that element's sites, in the structure's order.", "The formation energy is relative to double hcp Nd, hcp Zn, Mn's fitted energy and O₂'s fitted energy.", "Our list of phases has no other structure of this formula, so none was compared.", "Nd is calculated as trivalent, with its 4f electrons held in the core, so their moment and levels are left out. Its PAW file is pslibrary's, regenerated with an added f projector that was set by agreement with VASP.", "Holding 4f in the core leaves false steps in formation energy from one lanthanide to the next. In our tests against measurement, and relative to La₂O₃, the sesquioxides in plain r²SCAN are bound too weakly by 0.4 eV for each Pr, 0.25 for Nd and 0.1 for Sm, and too strongly by up to 0.1 for Tb to Er and 0.2 for Tm. Gd's and Lu's, with 4f in the valence, are 0.15 and 0.2 too weak on that scale. The steps are smaller in alloys. The energy above the hull mostly cancels these steps. A frozen 4f shell overstates the lanthanides' contraction. In our r²SCAN tests against measured cells, insulators' volumes were typically 2% too large with Pr or Nd and 1 to 2% too small with Dy to Tm, against 0.5% too large with Y, La or Lu.", "Its gap is called direct or indirect in the zone of the magnetic cell, which is twice as large as the crystal's primitive cell and folds its bands.", "In our tests on oxides, the gap in r²SCAN with a U missed measured ones by 0.5 eV on average, and was about as often too wide as too narrow.", "r²SCAN+U can choose the wrong magnetic order, or give one to a crystal that really has none."], "structure": {"cell": {"a": 9.447, "b": 5.396, "c": 5.516, "beta": 124.97}, "sites": [["Nd", "4i", 0.2491, 0, 0.7381], ["Zn", "2a", 0, 0, 0], ["Mn", "2d", 0, 0.5, 0.5], ["O", "4i", 0.2621, 0, 0.1758], ["O", "8j", 0.0492, 0.2566, 0.3109]], "relaxed_in": "r²SCAN+U (U = 1.7 eV on Mn)", "before_relaxation": {"source": "a calculated one from the Alexandria database", "space_group": "C2/m", "cell": {"a": 9.59, "b": 5.453, "c": 5.57, "beta": 124.64}, "sites": [["Nd", "4i", 0.2492, 0, 0.7348], ["Zn", "2a", 0, 0, 0], ["Mn", "2d", 0, 0.5, 0.5], ["O", "4i", 0.2632, 0, 0.1694], ["O", "8j", 0.0547, 0.2558, 0.3158]]}}, "values": {"formation_energy_eV_per_atom": -2.855, "energy_above_hull_meV_per_atom": 0, "band_gap_eV": 2.36, "gap_is_direct": false, "least_direct_gap_eV": 2.53, "density_g_per_cm3": 7.28, "volume_Å3_per_atom": 11.52, "magnetic_order_without_4f_moments": "antiferromagnetic", "kind_of_order_is_decided_in_this_method": true, "net_moment_without_4f_moments_μB_per_formula_unit": 0.0, "dimensions_of_bonding": 3, "is_polar": false, "nearest_neighbours_Å": {"Mn–O": 1.89, "Zn–O": 2.04, "Nd–O": 2.35}, "neighbours": {"Nd": "11 O (5 at 2.35 to 2.45 and 6 at 2.75 to 3.08 Å) [1 more O at 3.17 Å]", "Zn": "6 O (4 at 2.04 and 2 at 2.08 Å) [ZnO₆ octahedron, angles 85 to 95°]", "Mn": "6 O (4 at 1.89 and 2 at 1.91 Å) [MnO₆ octahedron]", "O1": "1 Mn at 1.91 Å, 1 Zn at 2.08 Å (Mn–O–Zn 152°) and 3 Nd (1 at 2.35 and 2 at 2.75 Å)", "O2": "1 Mn at 1.89 Å, 1 Zn at 2.04 Å (Mn–O–Zn 158°) and 4 Nd (2 at 2.44 to 2.45 and 2 at 3.01 to 3.08 Å)"}, "shortest_distances_of_other_pairs_Å": {"Nd–Mn": 3.3, "Nd–Zn": 3.33, "Nd–Nd": 3.77, "Zn–Mn": 3.86}, "lowest_mixture_of_other_formulas": [{"formula": "Nd5Mn2O12", "space_group": "C2/m", "share_of_atoms": 0.507, "formation_energy_eV_per_atom": -3.087, "structure_is_by_analogy": true}, {"formula": "Nd8Mn7O24", "space_group": "P-1", "share_of_atoms": 0.26, "formation_energy_eV_per_atom": -2.955, "structure_is_by_analogy": true}, {"formula": "ZnO", "space_group": "P6_3mc", "share_of_atoms": 0.2, "formation_energy_eV_per_atom": -1.71, "structure_is_from": "the Materials Project"}, {"formula": "Nd2O3", "space_group": "Ia-3", "share_of_atoms": 0.033, "formation_energy_eV_per_atom": -3.705, "structure_is_from": "the Materials Project"}], "energy_above_that_mixture_meV_per_atom": -57}, "notes_on_the_results": {"notes": ["Through its 11 O, Nd shares faces with 4 Nd, 3 Zn and 3 Mn, edges with 2 Nd, 1 Zn and 1 Mn, and corners with 10 Nd. Through its 6 O, Zn shares faces with 6 Nd, edges with 2 Nd, and corners with 6 Mn. Through its 6 O, Mn shares faces with 6 Nd, edges with 2 Nd, and corners with 6 Zn.", "Occupations of the d shells' natural orbitals, out of 1 for each spin, with U = 1.7 eV on Mn: Mn, majority 0.99 × 3, 0.49 × 2 and minority 0.33 × 2, 0.13 × 2, 0.12."]}, "run_times": {"relaxation_and_ground_state": ["The learned potential PET-OMat, first guess at the structure, which DFT may not use (10 atoms): 6 s on 4 vCPUs (Intel Xeon).", "Our DFT code, r²SCAN+U single point, 11 runs: from 14 s (10 atoms, 48 k-points, light settings) to 39 s (20 atoms, 32 k-points, spin-polarised, light settings) on 4 vCPUs (Intel Xeon), summing to 4.2 min.", "Our DFT code, r²SCAN+U single point, 3 runs (spin-polarised): from 18 s (10 atoms, 384 k-points) to 38 s (20 atoms, 192 k-points) on 16 vCPUs (Intel Xeon), summing to 76 s.", "Our DFT code, r²SCAN+U relaxation (10 atoms, 72 k-points, spin-polarised, 7 steps): 8 s on 16 vCPUs (Intel Xeon).", "Our DFT code, r²SCAN+U single point with band energies, 2 runs (20 atoms, 192 k-points, spin-polarised): 52 s (bands at 21 k-points) and 72 s (bands at 132 k-points) on 16 vCPUs (Intel Xeon).", "Together these used 73 vCPU-minutes."]}}